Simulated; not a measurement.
{"formula": "Ga3Al", "space_group": "Cmmm", "property": "orbital make-up of the electronic states", "method": {"name": "r²SCAN, with Löwdin's projections of the states", "program": "our DFT code", "known_error": "In our tests on 61 crystals, our DFT code and VASP agreed within 0.05 eV on a centre and 1 point on a share nine times in ten, but another choice of orbitals often changes a share by 10 to 60% of itself, and typically moves a centre by 0.1 eV, or by 0.3 for an early metal's d and 0.7 for a metal's p."}, "notes": ["Our DFT code projects the states on free atoms' orbitals, made orthogonal by Löwdin's method, and our own script averages over energy, so counts and shares are approximate.", "A shell's centre is the mean energy of the middle 80% of its filled states, over all its element's atoms, and its marks are the means around their 10% and 90% points. Its count includes its share of the bonds, so a formally empty shell has one too.", "Energies are from the Fermi level, and states are counted down to −17 eV. A shell may have gaps between its marks, so its centre is a mean and needn't be a level. Weight in a distant band can pull a mark far out, and the centre too.", "Densities of states are of both spins, and are converged to about 5%, except beside narrow peaks and in dips. Those at the Fermi level are averaged over about 0.1 eV, so beside a steep edge they take in its tail.", "The rest of the states lies in shells that aren't named, such as most elements' outer s, or in no orbital, as between the atoms."], "structure": {"cell": {"a": 5.8, "b": 8.022, "c": 2.947}, "sites": [["Ga", "2a", 0, 0, 0], ["Ga", "4f", 0.25, 0.25, 0.5], ["Al", "2b", 0.5, 0, 0]], "relaxed_in": "r²SCAN", "starting_structure": "a calculated one from the Alexandria database"}, "values": {"filled_shells": {"Ga 4s": {"electrons_per_atom": 1.2, "centre_eV": -5.37, "lower_mark_eV": -10.4, "upper_mark_eV": -1.0}, "Ga 4p": {"electrons_per_atom": 1.9, "centre_eV": -4.59, "lower_mark_eV": -9.6, "upper_mark_eV": -0.9}, "Al 3p": {"electrons_per_atom": 1.8, "centre_eV": -4.89, "lower_mark_eV": -9.9, "upper_mark_eV": -0.9}}, "states_at_the_fermi_level_per_eV_per_atom": 0.36, "mean_states_per_eV_per_atom_in_ranges_from_the_fermi_level": {"−1.5 to 0 eV": 0.35, "−0.3 to 0 eV": 0.37, "0 to 0.3 eV": 0.38, "0 to 1.5 eV": 0.39}, "shares_at_the_fermi_level_percent": {"Ga 4p": 48, "Ga 4s": 25, "Al 3p": 14, "the rest": 13}, "states_at_the_fermi_level_per_eV_per_atom_of_its_element": {"Ga 4s": 0.12, "Ga 4p": 0.23, "Al 3p": 0.21}}, "ground_state": {"method": "r²SCAN", "program": "our DFT code", "energy_above_hull_meV_per_atom": 126, "magnetic_order": "none"}, "notes_on_the_results": {"notes": ["Within 1.5 eV of the Fermi level the density of states, per eV and atom and averaged over about 0.1 eV, is highest (0.40) at +0.70 eV. Within 1.5 eV of the Fermi level it is lowest (0.31) at −0.60 eV."]}, "run_times": {"this_property": ["Our DFT code, r²SCAN single point with density of states (4 atoms, 768 k-points, 4,312-point k-mesh for the density of states): 28 s on 4 vCPUs (AMD EPYC)."]}}